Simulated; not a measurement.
{"formula": "CsAgCuCl4", "space_group": "P2_1/m", "property": "Bader charges", "method": {"name": "r²SCAN+U+rVV10 (U = 3 eV on Cu), with Bader's analysis of the density", "program": "our DFT code", "known_error": "In our tests on over 100 crystals, our DFT code's and VASP's mean charges of an element differed by 0.01 e in the median, and by about 0.3 e at most, in perchlorates, where our DFT code's match a calculation with all the electrons."}, "notes": ["Sites are numbered by element in the order of the structure's list, and are given only where an element's atoms differ by 0.05 e or more.", "A Bader charge is not an oxidation state: in a salt it's usually smaller, and in an alloy it also counts how the atoms share the space.", "Our own script averages the atoms' charges, and gives any maximum of the density on a bond between two like atoms of a non-metal or metalloid to those atoms.", "The remaining notes are on the crystal's structure and ground state.", "In our tests on five chlorides and bromides, the gap in r²SCAN with a U was up to 1.5 eV too narrow.", "r²SCAN+U+rVV10 can choose the wrong magnetic order, or give one to a crystal that really has none.", "Where Cu is beyond divalent, the gap and the moments can be false: r²SCAN with a U gave both to LaCuO₃, whose films are paramagnetic metals (Wang et al., arXiv:2504.07369, 2025)."], "caution": "The crystal's structure or ground state is in some doubt; see the notes after the results.", "values": {"mean_charges_e": {"Cs": 0.88, "Ag": 0.65, "Cu": 0.92, "Cl": -0.61}, "charges_of_unlike_sites_e": {"Cl1": -0.58, "Cl2": -0.63, "Cl3": -0.62}, "mean_basin_volumes_Å3": {"Cs": 36.6, "Ag": 19.1, "Cu": 12.0, "Cl": 29.2}}, "structure": {"cell": {"a": 5.956, "b": 7.157, "c": 9.11, "beta": 108.01}, "sites": [["Cs", "2e", 0.2261, 0.25, 0.4114], ["Ag", "2e", 0.6122, 0.25, 0.9829], ["Cu", "2e", 0.1518, 0.25, 0.8165], ["Cl", "2e", 0.0505, 0.25, 0.0312], ["Cl", "2e", 0.8224, 0.25, 0.6232], ["Cl", "4f", 0.3725, -0.0044, 0.78]], "relaxed_in": "r²SCAN+U+rVV10 (U = 3 eV on Cu)", "starting_structure": "a calculated one from the Alexandria database"}, "ground_state": {"method": "r²SCAN+U+rVV10", "program": "our DFT code", "energy_above_hull_meV_per_atom": 71, "magnetic_order": "antiferromagnetic", "kind_of_order_is_decided_in_this_method": false}, "notes_on_the_results": {"notes": ["The remaining notes are on the crystal's structure and ground state.", "Started from a learned potential's guess instead, DFT relaxes the crystal into another form, with space group P2_1/m and 27.10 Å³ per atom, which is 5 meV per atom lower.", "The magnetic order is undecided, since the lowest states are too close to rank with confidence.", "The gap depends on the order: in r²SCAN+U+rVV10 and on the same k-points, another state, with a net moment of 1.0 μB per formula unit, has a gap that is 0.21 eV narrower."]}, "run_times": {"this_property": ["Our DFT code, r²SCAN+U+rVV10 single point with Bader charges (14 atoms, 120 k-points, spin-polarised): 76 s on 16 vCPUs (Intel Xeon)."]}}